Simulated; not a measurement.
{"formula": "CaNi2O3(O2)", "space_group": "Pmmn", "property": "lattice thermal conductivity", "of": {"temperature_K": 600}, "method": {"name": "the phonons' Boltzmann equation with three-phonon, four-phonon and isotope scattering but none by spins, and wave-like tunnelling between branches, on forces from r²SCAN+U", "program": "The DFT code, phono3py 4.13 and FourPhonon 1.3, with our own scripts for the force constants", "known_error": "Our test against measurement left out runs that failed such a check."}, "notes": ["The crystal is taken as perfectly ordered, and any mixing of its elements on one kind of site, as in a solid solution, would usually lower the conductivity, and greatly if their masses differ widely.", "An element's sites are numbered in the order in which the structure lists them.", "Wavevectors q are in the reciprocal axes of the conventional cell.", "The remaining notes are on the crystal's structure and ground state.", "In our tests on oxides, the gap in r²SCAN with a U missed measured ones by 0.5 eV on average, and was about as often too wide as too narrow.", "r²SCAN+U can choose the wrong magnetic order, or give one to a crystal that really has none.", "With a U, an order of the d orbitals can distort a crystal far more than it really does."], "caution": "Some of these results are doubtful; see the notes after them.", "structure": {"origin_choice": 2, "cell": {"a": 3.633, "b": 10.411, "c": 5.434}, "sites": [["Ca", "2a", 0.25, 0.25, 0.0583], ["Ni", "4e", 0.25, 0.6002, 0.5134], ["O", "2b", 0.25, 0.75, 0.6811], ["O", "4e", 0.25, 0.068, 0.3955], ["O", "4e", 0.25, 0.6792, 0.1881]], "relaxed_in": "r²SCAN+U (U = 2.4 eV on Ni)", "starting_structure": "a calculated one from the Alexandria database"}, "values": {"conductivity_W_per_m_K": null}, "ground_state": {"method": "r²SCAN+U", "program": "dft", "energy_above_hull_meV_per_atom": 124, "magnetic_order": "antiferromagnetic"}, "notes_on_the_results": {"notes": ["The conductivity isn't settled, since the mesh of phonons is too coarse for it.", "The solution itself came to 4.61 W/(m K), as a mean over directions. That and the figures below may be far off, and count as no values. The force constants were fitted to the forces in 46 randomly displaced supercells, without the long-range forces of Born charges, which couldn't be calculated.", "By direction, the solution came to 5.66 W/(m K) along a, 6.02 along b and 2.15 along c.", "The forces are those of the antiferromagnetic state that was calculated, at 0 K. Its spins or orbitals then have less symmetry than the crystal, so the fit averages the force constants over their domains, and misses the harmonic forces by 1.8%. Heat that the spins carry is left out, and so is their scattering of phonons. That scattering would lower the lattice's part, above all where the spins are disordered. In our test at 300 K, MnF₂, MnO and MnTe, and NiO and Fe₂O₃ with a U, came out at 0.7 to 1.4 times their measured conductivities, but Cr₂O₃ at 3.4 times.", "The heat capacity is 2.98 MJ/(m³ K). In displacements as large as classical thermal motion's, the cubic forces are 25% of the harmonic ones. The strongest bonds set that figure, which says little of a loosely held atom. Over all the modes, most of which carry little heat, the phonons' widths are on average 4.9% of their frequencies, and would be 3.2% without four-phonon scattering. Four-phonon collisions make 17% of the scattering of those that carry the heat.", "Half of the heat is carried by phonons below 76 cm⁻¹, and nine tenths below 223, in a spectrum that reaches 833 and whose widest gap runs from 701 to 828. Half is carried by free paths of over 18 nm, in modes that hold 0.63% of the heat capacity. Half is carried by phonons that are faster than 3.5 km/s, and half by those that live longer than 5.0 ps. These medians follow whichever modes still carry the heat, so more scattering can raise them. Those figures are of the mean over directions. In the worst one, half of the heat is carried by modes that hold 0.25% of the heat capacity, and the carriers' velocities have a median component that way of 2.3 km/s, and their lifetimes a median of 5.3 ps. In the best, those are 0.21%, 3.3 km/s and 9.9 ps.", "By frequency, in steps of 50 cm⁻¹ from zero, the shares of the heat are 32, 35, 13, 7, 4, 2 and 2%, with 4% above 350. By branch, counted from the lowest at each wavevector, the first 6 carry 12, 24, 20, 10, 6 and 4%, and the other 42 together 22%.", "These are the 8 modes with the largest shares of the heat on this mesh of 385 wavevectors, each with its number of equivalent wavevectors, its frequency, speed and lifetime, and their joint share: branch 3 at q = (0, 1/5, 0), ×2, 43 cm⁻¹, 6.3 km/s, 45 ps, 6.2%; branch 2 at q = (0, 1/5, 0), ×2, 25 cm⁻¹, 3.9 km/s, 100 ps, 5.5%; branch 4 at q = (1/11, 1/5, 0), ×4, 76 cm⁻¹, 7.0 km/s, 9.6 ps, 3.7%; branch 2 at q = (0, 1/5, 1/7), ×4, 40 cm⁻¹, 3.9 km/s, 26 ps, 3.4%; branch 2 at q = (1/11, 0, 0), ×2, 31 cm⁻¹, 3.7 km/s, 48 ps, 3.2%; branch 3 at q = (0, 0, 1/7), ×2, 50 cm⁻¹, 5.6 km/s, 14 ps, 2.3%; branch 1 at q = (0, 1/5, 1/7), ×4, 34 cm⁻¹, 3.3 km/s, 25 ps, 2.2%; branch 3 at q = (1/11, 0, 0), ×2, 66 cm⁻¹, 7.6 km/s, 7.6 ps, 2.2%. The modes nearest Γ also stand for the longer waves that the mesh misses, so their shares, and those of the lowest frequencies, depend on the mesh. The four-phonon rates are sampled at random, so the lifetime and share of a mode that is scattered mostly that way can be far off.", "It would be 21% higher without four-phonon scattering, 1% higher with one isotope of each element, and the same by relaxation times, which treat every collision as resisting the flow. Tunnelling between modes gives 10% of it, or 0.47 W/(m K), which is left out of the shares of the heat above. Our own correction for the longest sound waves, which phono3py's mesh samples poorly, gives 13% of the conductivity. In grains of 100 nm, whose walls scatter every phonon, it is 3.40 W/(m K), or 74% as much. That includes 0.47 W/(m K) of tunnelling, which was calculated again with the walls' scattering added to the modes' widths. Of the heat in those grains, tunnelling aside, half is carried below 88 cm⁻¹ and nine tenths below 280, and the lowest three branches carry 46%. With tunnelling, the conductivity within such a grain is 4.54 W/(m K) along a, 4.03 along b and 1.64 along c. Tunnelling isn't calculated again for the mean values without four-phonon scattering and with one isotope of each element, but is held at 0.47 W/(m K).", "By the fitted force constants, the lowest optical mode at Γ is 90 cm⁻¹, moving the atoms mostly along c, with 45% of its kinetic energy on Ni, 29% on Ca and 27% on O (14% on O3); and the lowest mode of the waves that double the cell, at q = (0, 1/2, 0), is 39 cm⁻¹, moving the atoms mostly along c, with 48% of its kinetic energy on Ni, 34% on O (14% on O2 and 13% on O3) and 17% on Ca. Under 40 cm⁻¹ the fit can be off by tens of cm⁻¹, and can hide a weak instability. A mode can be low because its atoms are heavy, so these shares needn't show which atom is held most loosely.", "At 600 K its phonons are strongly damped. Heat then also shifts their frequencies, which is left out, and can change the value by a third or more.", "A separate calculation of its harmonic spectrum, by frozen waves, found no imaginary mode at its own wavevectors.", "The remaining notes are on the crystal's structure and ground state.", "The crystal's relaxation began in space group Cmcm with 16 atoms in the primitive cell, and didn't keep that symmetry."]}, "run_times": {"this_property": ["Drawing of randomly displaced supercells: 2 s on 4 vCPUs (AMD EPYC).", "r²SCAN+U single point, 48 runs (spin-polarised): from 92 s (96 atoms, 12 k-points) to 8.6 min (160 atoms, 12 k-points) on 16 vCPUs (AMD EPYC), summing to 3.8 h.", "r²SCAN+U single point, 2 runs (160 atoms, 40 k-points, spin-polarised): 9.5 to 12 min each on 32 vCPUs (AMD EPYC).", "PBEsol+U single point, 2 runs (32 atoms, 32 k-points, spin-polarised): 37 to 38 s each on 4 vCPUs (AMD EPYC).", "PBEsol+U single point (32 atoms, 224 k-points, spin-polarised): 41 s on 16 vCPUs (AMD EPYC).", "PBEsol+U search for the lowest filling of the orbitals (32 atoms, 8 k-points, spin-polarised, light settings): 2.9 min on 4 vCPUs (AMD EPYC).", "PBEsol+U relaxation (32 atoms, 96 k-points, spin-polarised, 7 steps): 44 s on 16 vCPUs (AMD EPYC).", "PBEsol+U single point with band energies, 2 runs (32 atoms, 224 k-points, spin-polarised): 35 s (bands at 5 k-points) and 88 s (bands at 156 k-points) on 16 vCPUs (AMD EPYC).", "phono3py and FourPhonon, phonon Boltzmann transport with three-phonon scattering and randomly sampled four-phonon processes, after a fit of force constants to given forces (16 atoms, 385 three-phonon q-points): 3.8 min on 16 vCPUs (AMD EPYC).", "Together these used 74 vCPU-hours."]}}